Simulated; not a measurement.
{"film": "amorphous In–W–Zn oxide (In:W:Zn = 3:1:2)", "defect": "one added H", "series": "Added H atoms in amorphous In–W–Zn oxide (In:W:Zn = 3:1:2), from site to site", "method": "Plane-wave PAW DFT in our DFT code, at the one k-point (¼, ¼, ¼) and at the film's own fixed lattice. r²SCAN found the structures, with the middle of a smooth cutoff at 330 eV in the searches and then at 540 eV. HSE06, DD-PBE0 and HISS are single points at those structures, at 510 eV. DD-PBE0 has 1/ε∞ = 0.254 of exact exchange, by the film's calculated ε∞, and HISS is a double range-separated hybrid. An even number of electrons was relaxed without spin, and then tested for a lower magnetic state in r²SCAN, but in the hybrids' single points only at saddles with a narrow gap, and where W has about a fifth or more of r²SCAN's highest filled level. \"HSE06, relaxed\" is no single point, but has each structure converged again in HSE06. At each charge DFT relaxed starting structures about the site, and for a full shell that stayed there a learned potential proposed more. The lowest form at the site was taken, which needn't be the lowest in the cell. Where hops were searched, it then settled, step by step, into any lower minimum that it reaches with its electrons kept, either over less than 0.2 eV or, if that minimum is no hop away, by a way no higher than its lowest hop. Values are for the settled form unless they say otherwise. No search was made for single electrons on one or two W ions, which r²SCAN may not hold. H was searched throughout one sphere, of radius 3.5 Å about an O, so its forms lie at different places. At +1 it's a hydroxyl. At −1 it was searched as H⁻ on metal, and separately as a hydroxyl beside two electrons that metals trap within 4.2 Å of the H, and a level takes the lower of those in each method unless it says otherwise. That second search mostly began by drawing two metals together as the O between them made way, or by making room for a lone pair on any Sn, Sb or Ge. It had no learned potential, hops or settling, so how fast its form arises is unknown, and charge 0 wasn't started from it. A hop moves an O or H by over 1.5 Å to another site, or changes what an H is bonded to. It keeps any trapped electrons at every minimum and saddle on its way, and in r²SCAN has a barrier back of at least 0.15 eV. Its barrier is r²SCAN's highest saddle over the start, with no zero-point energy or correction for images. Where it has several, those within 0.1 eV of that one were tested too, and some lower ones, as where its prefactor is large. Its rate adds the waiting time over any of them that lengthens the wait by a quarter or more in some method. An untested one may still be the slowest. A rate is along that one way, and counts no time in any minimum but the start. A hop's end may fall further. A single hop may be undone, so these aren't the activation energies of diffusion. Climbing-image nudged elastic bands (NEBs) ran towards the likeliest neighbouring minima. A saddle was sought at each hump, and any that converged was relaxed down both sides, until saddles, or NEBs with no hump, joined the two ends, or a few rounds had run. The lowest hops found are given, with each sort of end in turn. Rates are from harmonic transition-state theory with quantum modes and no thermal expansion, times Skodje and Truhlar's tunnelling factor for a parabolic barrier. A prefactor is one saddle's rate divided by exp(−barrier/kT), so it includes the zero-point energy, which the barrier leaves out. Every method's rate has r²SCAN's prefactor, in which any other mode within 15 cm⁻¹ of zero counts as 15. The modes are the whole cell's, at the lower cutoff. Structures and charges are r²SCAN's. A metal counts as bonded to O and to H within 2.65 and 2.45 Å for In, 2.55 and 2.25 Å for W and 2.5 and 2.25 Å for Zn. A bond to O is broken or made if it passes that by 0.15 Å on both sides. Coordinates are in Å from the O, the vacant site, the H or the middle of two H.", "film's_making": "The film is modelled by 6 cubic and periodic cells of 155 atoms, with no surface and no hydrogen of their own. They're fully oxidised (In at +3, W at +6, Zn at +2), so no cation dopes them, and they have no carriers. A learned potential cooled each from a melt, at 30 K/ps from 1,900 to 700 K, at no pressure. Its cations began mixed at random, and cells so small can't show whether they would separate. r²SCAN relaxed the cells to zero pressure, though a cube keeps a shear stress, mostly of 1 to 2 GPa, and aged them: it put a vacancy (neutral, and +2) or a proton at each O, or a hydride beside each metal atom, relaxed, undid that and relaxed again, and kept forms that were over 0.04 eV lower with no O–O or metal–metal bond. A wider search can still find lower ones. A sputtered or ALD film isn't made so, and its structure may differ.", "known_errors": "A random sample of defects was repeated, across some tens of amorphous oxides of In or Sn with various other cations. At the same structures, 55 r²SCAN barriers differed in VASP by 0.04 eV (root mean square; 5% of their mean). Against the RPA at the same structures, 227 barriers differed by 14% of their mean in r²SCAN, 8% in HSE06, 7% in DD-PBE0 and 18% in HISS (root mean squares). On average r²SCAN's were 7% lower, and HISS's 7% higher. The following tests are of the same methods in amorphous In–Ga–Zn oxides, and not in this film. At 34 sites r²SCAN's search was repeated with twice the effort and another seed. Of their 50 lowest barriers, 37 stayed within 0.05 eV. The rest moved by a median of 24%, and three several-fold, mostly as the defect began in another form. At the full cutoff and with opposite finite differences, 12 hops' r²SCAN prefactors moved by 0.08 of a decade (root mean square; 20%), but the harmonic approximation itself wasn't tested. Converged again in cells eight times as large, in r²SCAN at the lower cutoff, 61 barriers moved by 0.10 eV (root mean square; 12% of their mean), and most where the defect rearranges the film widely. Nine more had saddles whose filled level lay over r²SCAN's conduction edge or within 0.3 eV of it, and at least four of those ionised. Even with their electrons kept at the defect, the nine fell by 25% on average (17% in HSE06 at those structures), and two by over 75%. ", "lab_check": "Nothing that this method gives for defects in this film has been checked against measurements. Against six measured amorphous oxides with Sn or Mg, HSE06's gaps were on average 31% too narrow, and HISS's and DD-PBE0's 12 and 15% off (root mean squares). What follows is of the same method in oxides of In, Ga and Zn alone. We found no measurement of single hops in a film, or of H⁻'s, so only H⁺'s long-range diffusion was tested. For H⁺ in crystalline In₂O₃, HSE06's diffusivity at 450 °C was 6 times the measured one, within our bar of 30 times, but its activation energy was 44% (0.21 eV) too high, which misses our bar of 25%. In amorphous InGaZnO₄, HSE06's diffusivity (a geometric mean of eight cells) was off from four measured ones by a factor of 12 (from the logarithms' root mean square), within the bar of 30, being about 12 times too low at 100 °C and 19 times too high at 400. Its activation energy was 54% (0.44 eV) over the slope through those four, which misses the bar of 25%, and the other methods' were 46 to 68% over. The search was widened after the first comparison, in which HSE06 had a factor of 14 and 61%. The four are from one study, by way of a later paper's figure, of films rich in H whose ratio we took to be 1:1:1, and don't lie on one line: deuterium's slope up to 200 °C is 0.89 eV, and H's from 300 °C is 1.29. In crystalline ZnO, where we set no bar as measured slopes disagree, HSE06's diffusivity at 300 °C was about 85 times two measured ones, which traps may lower. Models of films' anneals and transistors' drift that were built on like calculations have missed their tests against measurements.", "cell": {"atoms": "In30 W10 Zn20 O95", "side_Å": 12.64, "film's_density_g/cm³": 6.67}, "site": "cell 2, site 113, an O that was chosen at random, apart from its cell's others", "charges": [{"charge": "+1", "start": {"hydrogen_is": "a hydroxyl", "hydrogen": [{"nearest_O_Å": 0.995, "next_O_Å": 1.62, "between_those_O_Å": 2.6, "nearest_O's_metals": "Zn at 2.01 Å (4 O), Zn at 2.09 Å (5 O), In at 2.22 Å (7 O)", "Bader_charge_e": 0.62}]}, "search": "31 relaxations at neighbouring places, 60 NEBs and 59 saddles", "hops": [{"hop": "the proton moves to another O", "saddles_on_the_way": 5, "at_the_highest": "a rearrangement on the way", "H_moves_Å": [1.18], "film's_change": {"furthest_move": "O by 3.17 Å", "move_over_0.5_Å": "16 O, 5 Zn, 1 In and 1 W", "bonds_broken": "8 In–O, 1 W–O and 6 Zn–O", "bonds_made": "8 In–O and 8 Zn–O"}, "saddle": {"its_unstable_mode_moves_most": "O", "hydrogen": [{"nearest_O_Å": 0.984, "next_O_Å": 1.72, "between_those_O_Å": 2.64, "nearest_O's_metals": "Zn at 1.90 Å (4 O), Zn at 2.18 Å (5 O)", "Bader_charge_e": 0.6}], "moving_O's_metals": "Zn at 1.90 Å (4 O), Zn at 2.18 Å (5 O)", "atoms_within_3.5_Å_of_the_moving_O_xyz": "O 0.00 0.00 0.00; H -0.53 0.58 -0.59; Zn 0.56 -1.53 -0.99; Zn 1.68 0.45 1.31; O 0.73 -0.90 2.27; Zn -0.96 -0.22 2.35; O -1.75 1.74 -0.95; Zn -0.80 2.58 0.51; O 1.29 2.43 0.43; O -1.06 1.86 2.34; O 0.85 -0.95 -2.91; O -0.72 -2.97 -0.92; O 2.48 -2.02 -1.10; O -2.43 -0.87 -2.31", "imaginary_wavenumber_cm⁻¹": 92}, "end": {"hydrogen_is": "a hydroxyl", "hydrogen": [{"nearest_O_Å": 0.971, "next_O_Å": 2.43, "between_those_O_Å": 3.24, "nearest_O's_metals": "Zn at 2.00 Å (4 O), In at 2.23 Å (6 O), In at 2.26 Å (5 O)", "Bader_charge_e": 0.58}]}, "end_over_the_start_eV": {"r²SCAN": 0.3, "HSE06": 0.06, "DD-PBE0": 0.06, "HISS": -0.1, "HSE06, relaxed": 0.02}, "barrier_eV": {"r²SCAN": 1.08, "HSE06": 1.03, "DD-PBE0": 1.03, "HISS": 1.11, "HSE06, relaxed": 1.02}, "barrier's_range_across_methods": {"eV": 0.09, "percent_of_their_mean": 9}, "zero-point_change_eV": -0.02, "rates": {"100 °C": {"prefactor_THz": 43.0, "log10_of_the_rate_per_second": {"r²SCAN": -1.0, "HSE06": -0.3, "DD-PBE0": -0.3, "HISS": -1.4, "HSE06, relaxed": -0.1}, "range_in_decades": 1.3, "H's_rate_over_D's": 1.0}, "250 °C": {"prefactor_THz": 47.0, "log10_of_the_rate_per_second": {"r²SCAN": 3.2, "HSE06": 3.7, "DD-PBE0": 3.7, "HISS": 3.0, "HSE06, relaxed": 3.9}, "range_in_decades": 0.9, "H's_rate_over_D's": 1.0}, "400 °C": {"prefactor_THz": 50.0, "log10_of_the_rate_per_second": {"r²SCAN": 5.6, "HSE06": 6.0, "DD-PBE0": 6.0, "HISS": 5.4, "HSE06, relaxed": 6.1}, "range_in_decades": 0.7, "H's_rate_over_D's": 1.0}}}, {"hop": "the proton moves to another O", "saddles_on_the_way": 4, "H_moves_Å": [3.68], "film's_change": {"furthest_move": "O by 3.23 Å", "move_over_0.5_Å": "10 O, 3 Zn, 1 In and 1 W", "bonds_broken": "5 In–O, 1 W–O and 4 Zn–O", "bonds_made": "8 In–O and 6 Zn–O"}, "saddle": {"its_unstable_mode_moves_most": "H", "hydrogen": [{"nearest_O_Å": 1.232, "next_O_Å": 1.23, "between_those_O_Å": 2.46, "nearest_O's_metals": "Zn at 1.94 Å (4 O), Zn at 2.04 Å (4 O), Zn at 2.05 Å (4 O)", "Bader_charge_e": 0.6}], "atoms_within_3.5_Å_of_the_moving_H_xyz": "H 0.00 0.00 0.00; O -0.60 -0.80 0.72; O 0.54 0.69 -0.86; Zn -0.50 -1.60 -1.15; Zn 1.50 1.55 0.63; Zn -2.22 0.09 1.31; O 2.64 0.00 0.66; O 1.41 -2.02 -1.51; Zn 0.19 -2.28 1.90; In 2.24 -0.12 -1.99; Zn -0.09 1.29 -2.71; O -0.48 -0.72 -2.99; O 0.10 3.22 0.09; O 1.25 1.80 2.50; Zn -1.88 2.80 -0.10; O -2.11 2.05 1.74", "imaginary_wavenumber_cm⁻¹": 1000}, "end": {"hydrogen_is": "a hydroxyl", "hydrogen": [{"nearest_O_Å": 0.971, "next_O_Å": 2.35, "between_those_O_Å": 3.3, "nearest_O's_metals": "Zn at 1.98 Å (4 O), Zn at 2.08 Å (4 O), Zn at 2.30 Å (5 O)", "Bader_charge_e": 0.57}]}, "end_over_the_start_eV": {"r²SCAN": 0.58, "HSE06": 0.3, "DD-PBE0": 0.3, "HISS": 0.2, "HSE06, relaxed": 0.26}, "barrier_eV": {"r²SCAN": 1.11, "HSE06": 0.77, "DD-PBE0": 0.77, "HISS": 0.65, "HSE06, relaxed": 0.73}, "barrier's_range_across_methods": {"eV": 0.46, "percent_of_their_mean": 57}, "zero-point_change_eV": -0.03, "other_saddles_that_slow_it": [{"over_r²SCAN's_highest_eV": {"r²SCAN": -0.03, "HSE06": 0.26, "DD-PBE0": 0.27, "HISS": 0.46}, "imaginary_wavenumber_cm⁻¹": 92, "zero-point_change_eV": -0.02, "prefactor_THz": {"100 °C": 43.0, "250 °C": 47.0, "400 °C": 50.0}}], "rates": {"100 °C": {"prefactor_THz": 250.0, "log10_of_the_rate_per_second": {"r²SCAN": -1.1, "HSE06": -0.3, "DD-PBE0": -0.3, "HISS": -1.4, "HSE06, relaxed": 0.2}, "range_in_decades": 1.6, "H's_rate_over_D's": 2.1}, "250 °C": {"prefactor_THz": 120.0, "log10_of_the_rate_per_second": {"r²SCAN": 3.0, "HSE06": 3.7, "DD-PBE0": 3.7, "HISS": 3.0, "HSE06, relaxed": 4.1}, "range_in_decades": 1.1, "H's_rate_over_D's": 1.8}, "400 °C": {"prefactor_THz": 84.0, "log10_of_the_rate_per_second": {"r²SCAN": 5.3, "HSE06": 6.0, "DD-PBE0": 6.0, "HISS": 5.4, "HSE06, relaxed": 6.3}, "range_in_decades": 1.0, "H's_rate_over_D's": 1.6}}, "notes": ["Its rates, and H's over D's (in r²SCAN), count the other saddle given too, while the barrier and the prefactor beside them are those of r²SCAN's highest alone. A height over it is from single points at both saddles, as the search left them, with spin tested only at a narrow gap. Relaxed HSE06 takes HSE06's."]}, {"hop": "the proton moves to another O", "saddles_on_the_way": 5, "H_moves_Å": [4.16], "film's_change": {"furthest_move": "O by 3.28 Å", "move_over_0.5_Å": "13 O, 1 In and 4 Zn", "bonds_broken": "7 In–O, 1 W–O and 4 Zn–O", "bonds_made": "8 In–O and 6 Zn–O"}, "saddle": {"its_unstable_mode_moves_most": "H", "hydrogen": [{"nearest_O_Å": 1.19, "next_O_Å": 1.4, "between_those_O_Å": 2.54, "nearest_O's_metals": "Zn at 1.99 Å (5 O), In at 2.14 Å (6 O), In at 2.25 Å (6 O)", "Bader_charge_e": 0.6}], "atoms_within_3.5_Å_of_the_moving_H_xyz": "H 0.00 0.00 0.00; O -0.39 0.60 -0.95; O 0.48 -1.07 0.76; Zn 0.17 -1.20 -1.62; O 2.07 -0.59 -1.54; O 0.12 0.95 2.51; O -2.62 -0.01 0.84; In -2.52 0.79 -1.05; In 2.26 -2.04 0.08; Zn 0.64 -1.16 2.78; O 2.10 2.24 0.26; O -0.53 -2.91 -1.05; Zn -1.94 0.83 2.37; W 1.65 1.83 2.06; Zn 2.71 1.18 -1.26; Zn -0.53 -3.13 1.04; In -0.16 2.11 -2.60", "imaginary_wavenumber_cm⁻¹": 1246}, "end": {"hydrogen_is": "a hydroxyl", "hydrogen": [{"nearest_O_Å": 0.971, "next_O_Å": 2.33, "between_those_O_Å": 3.12, "nearest_O's_metals": "Zn at 1.98 Å (4 O), In at 2.15 Å (6 O), In at 2.24 Å (6 O)", "Bader_charge_e": 0.59}]}, "end_over_the_start_eV": {"r²SCAN": 0.53, "HSE06": 0.33, "DD-PBE0": 0.33, "HISS": 0.28, "HSE06, relaxed": 0.28}, "barrier_eV": {"r²SCAN": 1.31, "HSE06": 1.23, "DD-PBE0": 1.24, "HISS": 1.34, "HSE06, relaxed": 1.2}, "barrier's_range_across_methods": {"eV": 0.14, "percent_of_their_mean": 11}, "zero-point_change_eV": -0.12, "other_saddles_that_slow_it": [{"over_r²SCAN's_highest_eV": {"r²SCAN": -0.22, "HSE06": -0.2, "DD-PBE0": -0.21, "HISS": -0.23}, "imaginary_wavenumber_cm⁻¹": 92, "zero-point_change_eV": -0.02, "prefactor_THz": {"100 °C": 43.0, "250 °C": 47.0, "400 °C": 50.0}}], "rates": {"100 °C": {"prefactor_THz": 12000.0, "log10_of_the_rate_per_second": {"r²SCAN": -1.7, "HSE06": -0.8, "DD-PBE0": -0.9, "HISS": -2.1, "HSE06, relaxed": -0.3}, "range_in_decades": 1.8, "H's_rate_over_D's": 5.9}, "250 °C": {"prefactor_THz": 2700.0, "log10_of_the_rate_per_second": {"r²SCAN": 2.7, "HSE06": 3.3, "DD-PBE0": 3.3, "HISS": 2.4, "HSE06, relaxed": 3.6}, "range_in_decades": 1.3, "H's_rate_over_D's": 2.7}, "400 °C": {"prefactor_THz": 1400.0, "log10_of_the_rate_per_second": {"r²SCAN": 5.2, "HSE06": 5.6, "DD-PBE0": 5.6, "HISS": 4.9, "HSE06, relaxed": 5.9}, "range_in_decades": 1.0, "H's_rate_over_D's": 1.9}}, "notes": ["Its prefactor is unusually large, as the modes are much softer at the saddle. The harmonic rate may be too high.", "Its rates, and H's over D's (in r²SCAN), count the other saddle given too, while the barrier and the prefactor beside them are those of r²SCAN's highest alone. A height over it is from single points at both saddles, as the search left them, with spin tested only at a narrow gap. Relaxed HSE06 takes HSE06's."]}], "notes": ["The search ended while the defect was still finding lower forms, so few of this one's hops were tried."]}, {"charge": "−1", "start": {"hydrogen_is": "H on metal", "hydrogen": [{"nearest_O_Å": 2.632, "its_metals": "Zn at 1.70 Å (3 O), In at 1.77 Å (4 O)", "Bader_charge_e": -0.38}]}, "search": "64 relaxations at neighbouring places, 26 NEBs and 36 saddles", "ionising": "It can give electrons to the conduction band, as it becomes a hydroxyl. In r²SCAN the lowest such way found has its top 2.51 eV over the start. That is only an upper bound, and has no rate, since the band lies well over its true edge at this k-point.", "hops": "None with a converged saddle and its electrons trapped all the way was found within about 2.5 eV, which doesn't show that there is none."}], "note_on_the_runs": "A run of rough relaxations has up to four, with the time of all and the steps of the longest.", "run_times": ["rough r²SCAN relaxations of a search, in our DFT code, 27 runs (156 atoms): 133 to 2,009 s each on 4 vCPUs (AMD EPYC, Intel Xeon).", "rough r²SCAN bands, with their saddles and descents, in our DFT code, 86 runs (156 atoms): 175 to 11,809 s each on 4 vCPUs (AMD EPYC, AMD EPYC 9755, Intel Xeon).", "r²SCAN saddle search and single point, in our DFT code, 4 runs (156 atoms): 411 to 1,355 s each on 8 vCPUs (AMD EPYC 9755, Intel Xeon).", "single points in HSE06, DD-PBE0, HISS, with the search for lower states, in our DFT code, 6 runs (156 atoms): 45 to 94 s each on one H100.", "HSE06 saddle search and single point, in our DFT code, 3 runs (156 atoms): 40 to 49 s each on one H100.", "r²SCAN relaxation and single point, in our DFT code, 3 runs (156 atoms): 377 to 384 s each on 8 vCPUs (AMD EPYC 9755).", "HSE06 relaxation and single point, in our DFT code, 3 runs (156 atoms): 24 to 46 s each on one H100.", "the whole cell's rough r²SCAN force constants, by finite differences, in our DFT code, 4 runs (156 atoms): 173 to 225 s each on one H100.", "single points in r²SCAN, HSE06, DD-PBE0, HISS, with the search for lower states, in our DFT code, 3 runs (156 atoms): 66 to 74 s each on one H100."]}